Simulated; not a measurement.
{"formula": "C18H11F", "space_group": "P2_1", "property": "effective masses", "method": {"name": "r²SCAN+rVV10 without spin–orbit coupling or phonons, as the bare bands' conductivity masses, averaged over each edge's carriers at 300 K", "program": "The DFT code and BoltzTraP2 26.3.1"}, "notes": ["A carrier's mass is the harmonic mean over directions.", "The distance to the next band is the least at one k-point, among the states within 0.1 eV of the edge.", "Values are capped at 50 mₑ. A heavier mass is only rough, and the interpolation's noise can make it far too light.", "Coordinates of k are in the reciprocal axes of the conventional cell."], "caution": "Some of these results are doubtful; see the notes after them.", "values": {"electron_mass_mₑ": 5.0, "electron_masses_by_direction_mₑ": {"along b": 2.0, "normal to the bc plane": 16, "along c": "over 50"}, "electron_density_of_states_mass_mₑ": 8.4, "effective_density_of_conduction_states_at_300_K_per_cm3": 6.1e+20, "conduction_bottom_at": "near k = (0.47, 0.46, 0.07)", "distance_to_the_next_conduction_band_eV": 0.0, "hole_mass_mₑ": 7.1, "hole_masses_by_direction_mₑ": {"along a": 4.3, "along b": 5.3, "normal to the ab plane": "over 50"}, "hole_density_of_states_mass_mₑ": 10, "effective_density_of_valence_states_at_300_K_per_cm3": 7.9e+20, "valence_top_at": "near k = (0, 0.25, 0.5)", "distance_to_the_next_valence_band_eV": 0.0}, "structure": {"cell": {"a": 7.322, "b": 5.838, "c": 14.363, "beta": 98.25}, "sites": [["C", "2a", 0.0092, 0, 0.2357], ["C", "2a", 0.0748, 0.4458, 0.8403], ["C", "2a", 0.0967, 0.8952, 0.4032], ["C", "2a", 0.0977, 0.0478, 0.3267], ["C", "2a", 0.1711, 0.3772, 0.928], ["C", "2a", 0.1767, 0.5193, 0.0074], ["C", "2a", 0.189, 0.9989, 0.4839], ["C", "2a", 0.1933, 0.2497, 0.359], ["C", "2a", 0.2121, 0.902, 0.5734], ["C", "2a", 0.2521, 0.2267, 0.4556], ["C", "2a", 0.2652, 0.4493, 0.0946], ["C", "2a", 0.2585, 0.1621, 0.9382], ["C", "2a", 0.2997, 0.9927, 0.6575], ["C", "2a", 0.3495, 0.2362, 0.1015], ["C", "2a", 0.3486, 0.0916, 0.025], ["C", "2a", 0.3517, 0.3883, 0.5131], ["C", "2a", 0.3877, 0.204, 0.673], ["C", "2a", 0.4119, 0.378, 0.6095], ["H", "2a", 0.0327, 0.7281, 0.3994], ["H", "2a", 0.1092, 0.6845, 1], ["H", "2a", 0.1524, 0.7328, 0.5776], ["H", "2a", 0.2164, 0.3973, 0.3168], ["H", "2a", 0.253, 0.0501, 0.8777], ["H", "2a", 0.2681, 0.5573, 0.1562], ["H", "2a", 0.2994, 0.8839, 0.7188], ["H", "2a", 0.3861, 0.5439, 0.4779], ["H", "2a", 0.4171, 0.927, 0.034], ["H", "2a", 0.4458, 0.2399, 0.7455], ["H", "2a", 0.488, 0.5265, 0.6393], ["F", "2a", 0.4366, 0.1662, 0.1856]], "relaxed_in": "r²SCAN+rVV10", "starting_structure": "a measured one from the Crystallography Open Database"}, "ground_state": {"method": "r²SCAN+rVV10", "program": "dft", "energy_above_hull_meV_per_atom": 279, "magnetic_order": "none"}, "notes_on_the_results": {"notes": ["Electrons, whose edge lies at a point near k = (0.47, 0.46, 0.07): 1.96 mₑ along b, 15.7 normal to the bc plane and 50 along c, with a harmonic mean of 5.05. Their density-of-states mass, with all bands and valleys, is 8.37 mₑ. At the edge's own wavevector, the next band lies 0.02 eV higher. Among the states within 0.1 eV of the edge, that vertical distance falls to zero.", "Holes, whose edge lies at a point near k = (0, 0.25, 0.5): 4.27 mₑ along a, 5.34 along b and 340 normal to the ab plane, with a harmonic mean of 7.07. Their density-of-states mass, with all bands and valleys, is 10.0 mₑ. At the edge's own wavevector, the next band lies 0.31 eV lower. Among the states within 0.1 eV of the edge, that vertical distance falls to zero.", "HSE06 puts the conduction bottom at zone-boundary point k = (0.5, 0.5, −0.5), so the electrons' masses may differ from these.", "The remaining notes are on the crystal's structure and ground state.", "Its volume ends 6% smaller than in the measured structure from which it began. The calculation leaves out thermal and zero-point expansion.", "In our tests on crystals of molecules, so narrow a gap in r²SCAN+rVV10 was typically 25 to 40% narrower than HSE06's, which may itself be too narrow."], "on_the_method": {"known_error": "We have no test on crystals of molecules or on bands as narrow as its electrons' and holes', whose masses depend strongly on the functional, and whose real carriers often hop as small polarons."}}, "run_times": {"this_property": ["r²SCAN+rVV10 single point with band energies, 7 runs (60 atoms, 18 k-points): from 17 s (bands at 2 k-points) to 2.5 min (bands at 249 k-points) on 16 vCPUs (Intel Xeon), summing to 13 min.", "BoltzTraP2, band interpolation and Boltzmann transport (60 atoms, 5 bands, 731 irreducible k-points): 21 s on 4 vCPUs (AMD EPYC).", "Together these used 3.5 vCPU-hours."]}}